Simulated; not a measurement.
{"formula": "BiS2", "space_group": "C2/m", "property": "effective masses", "method": {"name": "r²SCAN+rVV10 without spin–orbit coupling or phonons, as the bare bands' conductivity masses, averaged over each edge's carriers at 300 K", "program": "The DFT code and BoltzTraP2 26.3.1", "known_error": "Without spin–orbit coupling, masses in compounds of Tl, Pb, Bi, Po or At can be far off, and in our tests on two lead chalcogenides were about four times the measured ones or more."}, "notes": ["The layers lie in the ab plane.", "A carrier's mass is the harmonic mean over directions.", "The distance to the next band is the least at one k-point, among the states within 0.1 eV of the edge.", "Spin–orbit coupling on its heavy atoms can change the masses markedly.", "Coordinates of k are in the reciprocal axes of the conventional cell.", "The remaining notes are on the crystal's structure and ground state.", "Without spin–orbit coupling, the gap in r²SCAN+rVV10 of a compound of Pb, Bi or Po can be far wider than the real one, as it is in PbTe and Bi₂Te₃.", "With spin–orbit coupling a gap in r²SCAN+rVV10 is usually too narrow, so it needn't be nearer the real one than the gap without."], "caution": "Some of these results are doubtful; see the notes after them.", "structure": {"cell": {"a": 15.835, "b": 4.021, "c": 11.404, "beta": 127.47}, "sites": [["Bi", "4i", 0.1053, 0, 0.3844], ["Bi", "4i", 0.203, 0, 0.1047], ["S", "4i", 0.1565, 0, 0.841], ["S", "4i", 0.2866, 0, 0.6509], ["S", "4i", 0.4229, 0, 0.4653], ["S", "4i", 0.4642, 0, 0.052]], "relaxed_in": "r²SCAN+rVV10", "starting_structure": "a calculated one from the Materials Project"}, "values": {"electron_mass_mₑ": 0.5, "electron_masses_by_direction_mₑ": {"along b": 0.32, "at 7° from the normal to the bc plane": 0.45, "at 7° from c": 1.4}, "electron_mass_within_layers_mₑ": 0.44, "electron_density_of_states_mass_mₑ": 0.85, "effective_density_of_conduction_states_at_300_K_per_cm3": 2e+19, "conduction_bottom_at": "near k = (0.62, 0, −0.69)", "distance_to_the_next_conduction_band_eV": 0.44, "hole_mass_mₑ": 0.39, "hole_masses_by_direction_mₑ": {"along a": 0.26, "along b": 0.29, "normal to the ab plane": 2.2}, "hole_mass_within_layers_mₑ": 0.28, "hole_density_of_states_mass_mₑ": 0.99, "effective_density_of_valence_states_at_300_K_per_cm3": 2.5e+19, "valence_top_at": "near k = (1.01, 0.28, −0.47)", "distance_to_the_next_valence_band_eV": 0.02}, "ground_state": {"method": "r²SCAN+rVV10", "program": "dft", "energy_above_hull_meV_per_atom": 11, "magnetic_order": "none"}, "notes_on_the_results": {"notes": ["With spin–orbit coupling the conduction bottom is at Γ, so the electrons' masses may differ from these."]}, "run_times": {"this_property": ["r²SCAN+rVV10 single point with band energies, 5 runs (12 atoms, 40 k-points): from 10 s (bands at 58 k-points) to 40 s (bands at 267 k-points) on 16 vCPUs, summing to 2.1 min.", "r²SCAN+rVV10 single point with band energies, 2 runs (12 atoms, 40 k-points): 14 s (bands at 2 k-points) and 18 s (bands at 14 k-points) on 4 vCPUs.", "BoltzTraP2, band interpolation and Boltzmann transport (12 atoms, 5 bands, 557 irreducible k-points): 25 s on 4 vCPUs (AMD EPYC).", "Together these used 37 vCPU-minutes."]}}